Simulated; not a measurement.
{"formula": "YCoAs2", "space_group": "P4/nmm", "property": "altermagnetism and spin splitting", "method": {"name": "r²SCAN", "program": "dft", "known_error": "Its classing of a given order agreed with a second analysis for all 137 antiferromagnets in our tests, so it is as sure as the calculated order and structure."}, "notes": ["The remaining notes are on the crystal's structure and ground state.", "r²SCAN puts the magnetic metals Cr, Fe and Co too low in energy beside many of their compounds, so one that has been made can seem unstable, most of all where that element is among its competing phases.", "r²SCAN can give a metal moments that are too large, or that the real one lacks, and can choose the wrong order."], "caution": "The crystal's structure or ground state is in some doubt; see the notes after the results.", "structure": {"origin_choice": 2, "cell": {"a": 3.935, "c": 9.383}, "sites": [["Y", "2c", 0.25, 0.25, 0.26], ["Co", "2a", 0.75, 0.25, 0], ["As", "2b", 0.75, 0.25, 0.5], ["As", "2c", 0.25, 0.25, 0.8671]], "relaxed_in": "r²SCAN", "starting_structure": "a calculated one from the Alexandria database"}, "values": {"is_altermagnet": false, "largest_spin_moment_within_a_sphere_μB": 0.79}, "ground_state": {"method": "r²SCAN", "program": "dft", "energy_above_hull_meV_per_atom": 130, "magnetic_order": "antiferromagnetic", "kind_of_order_is_decided_in_this_method": false}, "notes_on_the_results": {"notes": ["In the calculated order, spins are parallel out to 8.80 Å, and opposed in all of the Co–Co pairs at 9.38 Å and in all at 9.79 Å. The real crystal's pattern can be another.", "It isn't an altermagnet, since a translation takes one spin's atoms to the other's, which makes the two spins' bands the same at every k-point. None of the orders that were searched is one.", "The remaining notes are on the crystal's structure and ground state.", "The magnetic order is undecided, since the lowest states are too close to rank with confidence."]}}